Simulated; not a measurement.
{"material": "amorphous Si₅₉C₄₁ at 2.348 g/cm³", "nominal_atomic_percent": {"C": 41.0, "Si": 59.0}, "how_its_cells_were_made": "Learned potentials (NEPs) cooled 6 melts of about 100 atoms (starting temperature 3300 to 3800 K) at 29 to 130 K/ps, at the stated density. Of several coolings of each, the amorphous one of lowest energy was annealed by the learned potential PET-MAD. The amorphous ones were 5 from the NEP fitted to PBEsol. VASP, in r²SCAN+rVV10 without spin, then relaxed each glass's atoms at 0 K. Springs hindered gas molecules from forming while it was hot. The density is an input. So fast a quench leaves far more dangling bonds than a real film has, and the composition may really crystallise or unmix.", "remarks": ["Some of these results are doubtful; see the notes after them."], "cell": "Number 1 of 5. One cell's values scatter about the glass's.", "atoms_in_the_cell": {"C": 41, "Si": 59}, "structure": {"method": "A learned potential's quench, last relaxed in r²SCAN+rVV10 by our DFT code.", "cubic_cell_side_angstrom": 11.498, "positions_angstrom": {"C": [[6.06, 2.36, 5.51], [9.38, 8.41, 8.46], [10.16, 2.81, 8.18], [2.92, 6.18, 3.18], [7.35, 1.54, 8.09], [4.93, 0.31, 3.29], [7.29, 4.21, 9.4], [2.77, 10.69, 0.13], [1.61, 3.62, 7.47], [4.62, 4.8, 1.08], [3.31, 1.7, 5.85], [0.26, 1.27, 5.76], [10.87, 7.08, 10.87], [6.39, 3.31, 10.42], [11.47, 4.15, 10.33], [3.71, 1.61, 0.8], [4.56, 9.08, 9.64], [7.27, 10.4, 9.49], [2.06, 6.24, 0.38], [4.92, 5.92, 9.56], [1.51, 6.31, 5.9], [4.06, 4.7, 5.78], [3.0, 9.84, 6.88], [4.71, 3.13, 8.19], [5.21, 11.24, 7.2], [10.9, 5.92, 7.84], [5.19, 0.54, 9.98], [11.49, 10.47, 9.81], [7.32, 7.45, 10.54], [1.51, 0.89, 3.0], [1.96, 7.25, 8.93], [2.56, 1.04, 8.98], [1.66, 3.8, 1.53], [9.63, 11.17, 7.5], [7.3, 11.05, 5.29], [4.51, 8.1, 1.24], [1.41, 3.77, 4.42], [0.23, 8.88, 6.87], [5.73, 10.5, 0.8], [2.99, 4.12, 10.11], [4.29, 3.29, 3.24]], "Si": [[8.65, 10.3, 6.12], [1.44, 5.68, 2.04], [8.33, 8.98, 9.86], [8.29, 3.16, 8.02], [5.7, 5.62, 6.15], [3.5, 0.69, 10.63], [9.12, 1.07, 11.07], [10.73, 9.72, 8.12], [4.79, 4.51, 10.79], [10.03, 6.84, 9.16], [8.17, 5.73, 10.1], [10.78, 2.39, 10.02], [4.55, 3.0, 6.42], [1.53, 9.47, 5.73], [5.88, 10.4, 4.14], [5.86, 4.15, 2.4], [9.74, 5.75, 6.29], [8.63, 8.0, 6.72], [10.24, 5.32, 11.19], [3.4, 0.27, 7.21], [2.88, 2.92, 8.73], [5.85, 2.02, 9.15], [11.28, 6.9, 3.0], [1.87, 7.38, 4.33], [4.82, 9.68, 6.19], [10.84, 1.15, 7.3], [5.92, 9.04, 2.0], [6.22, 7.78, 7.02], [5.71, 7.58, 9.44], [0.94, 0.12, 4.59], [1.57, 9.74, 10.52], [11.47, 4.2, 8.32], [6.59, 0.83, 6.48], [10.09, 10.3, 11.13], [10.18, 8.12, 0.84], [7.24, 3.85, 5.96], [0.75, 7.19, 7.38], [4.61, 1.79, 4.31], [7.75, 7.93, 0.81], [5.5, 10.57, 8.9], [2.71, 0.32, 1.71], [4.29, 9.47, 0.06], [5.31, 0.71, 1.55], [2.62, 5.15, 6.85], [2.86, 8.99, 8.7], [3.72, 6.49, 1.43], [7.13, 2.28, 0.45], [1.62, 4.46, 11.25], [1.57, 2.55, 5.88], [1.24, 7.44, 10.73], [5.75, 4.75, 8.34], [8.41, 0.24, 8.85], [3.26, 4.6, 4.12], [1.25, 2.69, 2.92], [3.53, 3.32, 1.55], [6.62, 11.4, 11.0], [0.25, 5.32, 4.87], [0.68, 0.69, 9.18], [3.14, 5.78, 9.0]]}}, "density": {"method": "It's an input.", "g_per_cm3": 2.35}, "pressure": {"method": "The static pressure at that density, in r²SCAN+rVV10 by our DFT code.", "known_error": "It was within 1.5 GPa of VASP's in 19 films. It depends on the quench, and isn't a prediction of a deposited film's stress.", "gpa": -4.4}, "thermal_conductivity": {"method": "Calculated by the harmonic theory of Allen and Feldman, in r²SCAN+rVV10 without spin, by our plane-wave PAW DFT code. That relaxed the cell's atoms again at its volume, to 0.003 eV/Å, and found its force constants by perturbation theory, at 500 eV and the k-point (¼, ¼, ¼). They were interpolated to 4×4×4 wavevectors. The long-ranged forces of the Born charges are left out in this cell, where the filled and empty levels at that k-point, which may be a defect's, lie within 0.5 eV, and the levels there are smeared by 0.05 eV. A mode's diffusivity sums its couplings to the others by the heat flux, and we gave that sum's delta function a Gaussian's standard deviation of 1.5 meV, which is four spacings of the lower half of the modes. The modes have Bose–Einstein statistics, and the structure is frozen at every temperature. Anharmonicity, the long free paths of sound waves, any electrons' heat and a film's interfaces are left out.", "known_error": "It failed its check, and can read far too low. For 17 films of silicon nitride, silicon and carbon at room temperature, it gave a median 0.7 of the measured value, and 0.4 to 1.0 for eight in ten. It told them apart no better than one constant does. Hydrogenated silicon came out at a third of the measured value, and a bulk diamond-like carbon at under a tenth. Three carbon films read 0.8 to 1.5 at room temperature, and 0.4 to 0.9 at 100 K.", "cautions": ["Some of these results are doubtful; see the notes after them."], "at_300_k_w_per_m_k": 0.855, "along_x_y_and_z_at_300_k_w_per_m_k": [0.775, 0.971, 0.819], "by_temperature_w_per_m_k": {"100 K": 0.382, "150 K": 0.578, "200 K": 0.71, "250 K": 0.796, "300 K": 0.855, "400 K": 0.924, "500 K": 0.961, "600 K": 0.983}, "notes_on_the_results": {"cautions": ["In this cell, some interpolated modes away from Γ are imaginary, and are left out.", "In this cell, halving or doubling the Gaussian changes the value at 100 K by 22%."]}}, "notes_on_the_results": {"remarks": ["1 of the 6 melts ended with crystallites or stacked layers, and is left out.", "The cells that count have small voids, as 4% of their volume lies over 2.5 Å from any atom."]}, "run_times": ["r²SCAN+rVV10 relaxation, perturbation theory and Allen–Feldman sums in our DFT code (100 atoms): 561 s on 16 vCPUs (AMD EPYC)."]}